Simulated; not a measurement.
{"formula": "CaNi6Ga6", "space_group": "Immm", "property": "orbital make-up of the electronic states", "method": {"name": "r²SCAN, with Löwdin's projections of the states", "program": "our DFT code", "known_error": "In our tests on 61 crystals, our DFT code and VASP agreed within 0.05 eV on a centre and 1 point on a share nine times in ten, but another choice of orbitals often changes a share by 10 to 60% of itself, and typically moves a centre by 0.1 eV, or by 0.3 for an early metal's d and 0.7 for a metal's p."}, "notes": ["Our DFT code projects the states on free atoms' orbitals, made orthogonal by Löwdin's method, and our own script averages over energy, so counts and shares are approximate.", "A shell's centre is the mean energy of the middle 80% of its filled states, over all its element's atoms, and its marks are the means around their 10% and 90% points. Its count includes its share of the bonds, so a formally empty shell has one too.", "Energies are from the Fermi level, and states are counted down to −12 eV, or −17 for Ga 4s and Ga 4p. A shell may have gaps between its marks, so its centre is a mean and needn't be a level. Weight in a distant band can pull a mark far out, and the centre too.", "Densities of states are of both spins, and are converged to about 5%, except beside narrow peaks and in dips. Those at the Fermi level are averaged over about 0.1 eV, so beside a steep edge they take in its tail.", "The rest of the states lies in shells that aren't named, such as most elements' outer s, or in no orbital, as between the atoms. Most metals' empty p shells aren't projected on, so their neighbours' counts and shares take in part of that weight.", "The empty d shell of Ca is projected on for the shares, and not for the counts.", "The d shell of Ca is wide enough to take in part of the neighbours' states, so its weight at the Fermi level can be too high."], "values": {"filled_shells": {"Ni 3d": {"electrons_per_atom": 8.9, "centre_eV": -2.07, "lower_mark_eV": -3.6, "upper_mark_eV": -0.9}, "Ga 4s": {"electrons_per_atom": 1.2, "centre_eV": -6.66, "lower_mark_eV": -10.1, "upper_mark_eV": -2.3}, "Ga 4p": {"electrons_per_atom": 2.4, "centre_eV": -3.83, "lower_mark_eV": -8.3, "upper_mark_eV": -0.8}}, "states_at_the_fermi_level_per_eV_per_atom": 0.51, "mean_states_per_eV_per_atom_in_ranges_from_the_fermi_level": {"−1.5 to 0 eV": 1.07, "−0.3 to 0 eV": 0.49, "0 to 0.3 eV": 0.6, "0 to 1.5 eV": 0.39}, "shares_at_the_fermi_level_percent": {"Ni 3d": 56, "Ga 4p": 32, "Ca 3d": 4, "Ga 4s": 4, "the rest": 4}, "states_at_the_fermi_level_per_eV_per_atom_of_its_element": {"Ca 3d": 0.28, "Ni 3d": 0.62, "Ga 4s": 0.042, "Ga 4p": 0.35}}, "structure": {"cell": {"a": 4.972, "b": 8.172, "c": 8.588}, "sites": [["Ca", "2a", 0, 0, 0], ["Ni", "4h", 0, 0.2595, 0.5], ["Ni", "8k", 0.25, 0.25, 0.25], ["Ga", "4g", 0, 0.341, 0], ["Ga", "4i", 0, 0, 0.3449], ["Ga", "4j", 0.5, 0, 0.1851]], "relaxed_in": "r²SCAN", "starting_structure": "a calculated one from the Alexandria database"}, "ground_state": {"method": "r²SCAN", "program": "our DFT code", "energy_above_hull_meV_per_atom": 22, "magnetic_order": "none"}, "notes_on_the_results": {"notes": ["Within 1.5 eV of the Fermi level the density of states, per eV and atom and averaged over about 0.1 eV, is highest (2.69) at −1.20 eV. It stays above half of that from −1.63 to −1.02 eV, which reaches beyond those 1.5 eV. Within 1.5 eV of the Fermi level it is lowest (0.26) at the upper end of that range."]}, "run_times": {"this_property": ["Our DFT code, r²SCAN single point with density of states, 2 runs (13 atoms, 8×8×8 k-mesh, 15×15×15 k-mesh for the density of states): 58 to 63 s each on 16 vCPUs (AMD EPYC).", "Of these, the runs added for the analysis of the shells (methods run: r²SCAN) used 15 vCPU-minutes.", "Of these, the runs added for the analysis of the Fermi level (methods run: r²SCAN) used 17 vCPU-minutes.", "A calculation may also rest on runs that weren't added for it."]}}